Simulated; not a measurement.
{"formula": "BaSr2F7", "space_group": "C2/m", "property": "lattice thermal conductivity", "of": {"temperature_K": 300}, "method": {"name": "harmonic phonons by finite displacements in r²SCAN", "program": "Our DFT code for the forces and phonopy 4.13 for the interpolation, with our own scripts for the force constants and sums", "known_error": "In our tests of r²SCAN, 11 of 136 crystals with a measured structure had an imaginary mode, and in 7 crystals whose lowest mode was at 20i to 73i cm⁻¹, VASP's lay within 9 cm⁻¹ of it."}, "notes": ["Wavevectors q are in the reciprocal axes of the conventional cell.", "The remaining notes are on the crystal's structure and ground state.", "Where the moments lie on non-metals, the gap in r²SCAN can be far narrower than a hybrid functional's.", "r²SCAN can choose the wrong magnetic order, or give one to a crystal that really has none."], "caution": "The crystal's structure or ground state is in some doubt; see the notes after the results.", "structure": {"cell": {"a": 7.273, "b": 4.216, "c": 11.528, "beta": 91.97}, "sites": [["Ba", "2a", 0, 0, 0], ["Sr", "4i", 0.3498, 0, 0.3026], ["F", "2d", 0, 0.5, 0.5], ["F", "4i", 0.0117, 0, 0.2333], ["F", "4i", 0.3075, 0, 0.6391], ["F", "4i", 0.3386, 0, 0.0863]], "relaxed_in": "r²SCAN", "starting_structure": "a calculated one from the Alexandria database"}, "values": {"conductivity_W_per_m_K": null}, "ground_state": {"method": "r²SCAN", "program": "our DFT code", "energy_above_hull_meV_per_atom": 66, "magnetic_order": "ferromagnetic", "kind_of_order_is_decided_in_this_method": false}, "notes_on_the_results": {"notes": ["No conductivity was calculated, since the Boltzmann equation needs every phonon to be real.", "There are imaginary modes at 1 of the 6 wavevectors that were calculated. The lowest calculated mode is 30i cm⁻¹ at q = (1/2, 1/2, 1/2). It has 54% of its kinetic energy on F and 37% on Sr. F moves furthest. So the crystal would distort at 0 K, unless zero-point motion prevents it. Heat can make such a structure stable, which harmonic phonons can't show. The interpolation between the waves goes down to 51i cm⁻¹, which may be its own error.", "The remaining notes are on the crystal's structure and ground state.", "The crystal's relaxation began in space group R-3m with 10 atoms in the primitive cell, and didn't keep that symmetry.", "The magnetic order is undecided, since the lowest states are too close to rank with confidence.", "The gap depends on the order: in r²SCAN and on the same k-points, another state, with opposed spins and no net moment, has a gap that is 0.09 eV wider."]}, "run_times": {"this_property": ["Our DFT code, r²SCAN single point, 90 runs (spin-polarised): from 9 s (10 atoms, 192 k-points) to 75 s (20 atoms, 96 k-points) on 16 vCPUs, summing to 41 min.", "Our DFT code, PBEsol single point, 2 runs (spin-polarised): 25 s (20 atoms, 24 k-points) and 26 s (10 atoms, 225 k-points) on 4 vCPUs (Intel Xeon).", "Our DFT code, PBEsol single point (20 atoms, 120 k-points, spin-polarised): 16 s on 16 vCPUs (Intel Xeon).", "Our DFT code, PBEsol relaxation (20 atoms, 24 k-points, spin-polarised, 5 steps): 8 s on 16 vCPUs (AMD EPYC).", "Our DFT code, PBEsol single point with band energies, 2 runs (10 atoms, 225 k-points, spin-polarised): 14 s (bands at 48 k-points) and 28 s (bands at 109 k-points) on 16 vCPUs (Intel Xeon).", "Our DFT code, PBEsol DFPT permittivity and Born charges with their ground state (10 atoms, 120 k-points, further k-points of its own for the field's response, spin-polarised): 15 s on 16 vCPUs (AMD EPYC).", "phonopy, phonon spectrum and thermal properties from given force constants (10 atoms): 3 s on 4 vCPUs (Intel Xeon).", "phonopy, phonon density of states from given force constants (10 atoms): 3 s on 4 vCPUs (Intel Xeon).", "Together these used 11 vCPU-hours."]}}